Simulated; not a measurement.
{"formula": "Y3In2Al4", "space_group": "C2/m", "property": "optical response and colour of a metal", "method": {"name": "r²SCAN", "program": "dft", "known_error": "In our tests on 21 metals, its reflectance near 633 nm missed the measured one by 4 percentage points in the median, but by 19 to 28 in copper, TiN and AuAl₂, and in an earlier test by 38 in VN."}, "notes": ["The spectrum is that of independent particles, without local fields or spin–orbit coupling. The free electrons' damping isn't calculated, but taken as 0.1 eV. The transitions between bands are smeared by 0.1 eV, and their lifetimes, which would smooth peaks and dips, are left out.", "A reflectance is a flat surface's at normal incidence, and the colour is that of its mirror reflection in daylight. They and ε are means over polarisations. The film is free-standing and has that mean ε, and the sunlight is AM1.5G. The sphere is far smaller than the wavelength, and a value for a range is a mean over photon energy. The dip is the lowest clear local minimum from 390 to 750 nm, and its place is only rough.", "The lowest plasmon is taken as the first energy at which ε₁ rises through zero with an ε₂ under 2, or under 5 if that zero is sharp. The strongest peak of energy loss can lie far higher. Over 8 eV ε₁ often grazes zero, so the plasmon can be many eV wide, and another zero could have counted. Its energy hasn't been tested against measurement."], "values": {"unscreened_plasma_energy_of_free_electrons_eV": 3.78, "least_unscreened_plasma_energy_over_polarisations_eV": 3.47, "polarisation_of_plasmon_and_onset": "in the direction in which the crystal conducts best", "lowest_plasmon_eV": 13.83, "interband_onset_eV": null, "reflectance_percent": {"450 nm": 56, "550 nm": 53, "633 nm": 53, "650 nm": 54}, "permittivity_at_633_nm": {"ε1": 3.4, "ε2": 22}, "dip_in_reflectance": {"wavelength_nm": 580, "reflectance_percent": 52}, "interband_ε2": {"0.5 eV": 27, "0.75 eV": 25, "1 eV": 27, "1.25 eV": 26, "1.5 eV": 23, "2 eV": 21, "3 eV": 17, "5 eV": 6.7}, "colour_CIELAB": {"L*": 78, "a*": -1, "b*": -2, "C*": 3}, "sunlight_absorbed_by_an_opaque_piece_percent": 44, "daylight_through_a_10_nm_film_percent": 20, "width_of_hyperbolic_range_eV": 0.0, "absorption_of_a_small_sphere_in_water_um2_per_um3": {"400 to 700 nm": 12, "700 to 1350 nm": 5.0}, "mean_interband_ε2_from_800_to_2500_nm": 25}, "structure": {"cell": {"a": 10.795, "b": 4.635, "c": 8.796, "beta": 114.27}, "sites": [["Y", "2a", 0, 0, 0], ["Y", "4i", 0.336, 0, 0.3309], ["In", "4i", 0.3825, 0, 0.7191], ["Al", "4i", 0.0489, 0, 0.3874], ["Al", "4i", 0.2669, 0, 0.9418]], "relaxed_in": "r²SCAN", "starting_structure": "a calculated one from the Alexandria database"}, "ground_state": {"method": "r²SCAN", "program": "dft", "energy_above_hull_meV_per_atom": 50, "magnetic_order": "none"}, "notes_on_the_results": {"notes": ["The free electrons' plasma energy is 3.78 eV (4.2 at 45° from a, 3.6 at 21° from c and 3.5 along b). The plasmon is given for light polarised in the direction in which the crystal conducts best. That polarisation's ε₁ first rises through zero at 2.03 eV, but with an ε₂ of 19 that is too damped to count as a plasmon. The lowest zero that is sharp, or has little loss, is the plasmon at 13.83 eV.", "For light polarised in the direction in which the crystal conducts best, the ε₂ of the transitions between bands is already over 1 at 0.3 eV, the lowest energy that is looked at, so no onset is given. A clear window, in which it stays under 1 just above the plasmon, is looked for only where the plasmon lies under 5 eV.", "At 633 nm, by axis, ε is −1.3 + 20i at 47° from a, 5.5 + 23i at 22° from c and 6.1 + 23i along b. Depending on the polarisation, the reflectance runs from 52 to 55%, a contrast of 2 points by the unrounded values.", "The absorption of a small sphere of it in water has no strong, clear peak between 0.5 and 5 eV, but rises to 72 μm² per μm³ by 5 eV. The sphere's plasmon needs ε₁ near −3.5 and a small ε₂.", "From 0.66 eV to 2.02 eV, ε₁ is negative for one polarisation and positive for another, and that is the widest of several such stretches. But to count as hyperbolic it has to be larger in size than ε₂ in both, and no such range is 0.05 eV wide. Within that stretch it comes nearest at 0.92 eV, where ε is −11 + 32i at 45° from a and 8.8 + 26i along b."]}, "run_times": {"this_property": ["r²SCAN single point with independent-particle optics (9 atoms, 288 k-points, 109 bands, k·p interpolation between the k-points): 2.7 min on 4 vCPUs (Intel Xeon)."]}}